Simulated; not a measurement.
{"series": "AlN with n Ca on cation sites and n Si on cation sites, in a cell of 48 formula units, as a film at -3% strain", "what_changes": "the number n", "about": "These values are gathered from the members' own records, and the series may have further members that aren't given here. A pair of members is compared in the methods that have both. The methods disagree on it if two put it in opposite orders, each by more than any stated margin, and it's otherwise too close to tell if one is within that margin. Signs are counted likewise. A percentage is null where the mean size is within the margin. Agreement between methods doesn't show that they're right.", "quantities": [{"quantity": "the wurtzite phase's gap, in eV", "methods_and_checks": ["DFT, from structures that the learned potential PET-MAD proposed. Each semilocal functional has its own relaxations, and any other method is a single point on those of r²SCAN+rVV10. A film is a bulk cell, strained from its own composition's stress-free wurtzite phase. The gap counts a defect's level. The nearest checks against measurements follow. The HSE06 gap, against AlScN, AlBN, AlYN and ZnMgO films: 12% off on 13 values (mark 10%); the changes are 39% off; 7 of 8 go the right way. This missed our marks."], "members": [{"member": "n = 0 (Al48N48)", "r²SCAN+rVV10": 5.31, "r²SCAN": 5.32, "PBEsol": 4.49, "LDA": 4.72, "HSE06": 6.08, "G₀W₀@r²SCAN": 6.89}, {"member": "n = 4 (Al40Ca4Si4N48)", "r²SCAN+rVV10": 3.79, "r²SCAN": 3.8, "PBEsol": 3.13, "LDA": 3.35, "HSE06": 4.59}, {"member": "n = 8 (Al32Ca8Si8N48)", "r²SCAN+rVV10": 3.1, "r²SCAN": 3.1, "PBEsol": 2.53, "LDA": 2.74, "HSE06": 3.86}], "agreement": {"margin": 0.03, "all methods": {"on_each_member's_sign": {"agree": 3, "disagree": 0}, "on_each_pair's_order": {"agree": 3, "disagree": 0}}, "r²SCAN against r²SCAN+rVV10": {"on_each_member's_sign": {"agree": 3, "disagree": 0}, "on_each_pair's_order": {"agree": 3, "disagree": 0}, "mean_difference": 0.00667, "mean_absolute_difference_as_percent_of_the_mean_size": 0.2, "mean_absolute_difference_in_changes_between_members_as_percent_of_their_mean_size": 0.5}, "PBEsol against r²SCAN+rVV10": {"on_each_member's_sign": {"agree": 3, "disagree": 0}, "on_each_pair's_order": {"agree": 3, "disagree": 0}, "mean_difference": -0.683, "mean_absolute_difference_as_percent_of_the_mean_size": 16.8, "mean_absolute_difference_in_changes_between_members_as_percent_of_their_mean_size": 11.3}, "LDA against r²SCAN+rVV10": {"on_each_member's_sign": {"agree": 3, "disagree": 0}, "on_each_pair's_order": {"agree": 3, "disagree": 0}, "mean_difference": -0.463, "mean_absolute_difference_as_percent_of_the_mean_size": 11.4, "mean_absolute_difference_in_changes_between_members_as_percent_of_their_mean_size": 10.4}, "HSE06 against r²SCAN+rVV10": {"on_each_member's_sign": {"agree": 3, "disagree": 0}, "on_each_pair's_order": {"agree": 3, "disagree": 0}, "mean_difference": 0.777, "mean_absolute_difference_as_percent_of_the_mean_size": 19.1, "mean_absolute_difference_in_changes_between_members_as_percent_of_their_mean_size": 1.8}}}, {"quantity": "the barrier to uniform reversal by the layered hexagonal structure, in meV per formula unit", "methods_and_checks": ["DFT, from structures that the learned potential PET-MAD proposed. Each semilocal functional has its own relaxations, and any other method is a single point on those of r²SCAN+rVV10. A film is a bulk cell, strained from its own composition's stress-free wurtzite phase. A barrier is its top over the starting state, so it leaves out the larger climb from any lower structure on the way. Barriers have no measured values. The nearest checks against measurements follow, for r²SCAN+rVV10. The steepest slope of a uniform reversal's energy against its polarisation, in stress-free cells, against alloy films' coercive fields: 4.0 times as large on 9 values (mark 50%). This missed our marks. In clamped AlScN it's 6 times. Films switch by nuclei and moving walls. That slope's relative changes, against those of coercive fields: the changes are 39% off; 12 of 14 go the right way. This met our marks."], "members": [{"member": "n = 0 (Al48N48)", "r²SCAN+rVV10": 707.7, "r²SCAN": 707.1, "PBEsol": 664.0, "LDA": 685.1, "HSE06": 700.5, "RPA@r²SCAN": 699.9}, {"member": "n = 4 (Al40Ca4Si4N48)", "note": "Its own record lists a doubt. In r²SCAN the band by the layered hexagonal structure settled on another way than in r²SCAN+rVV10, so its top (651.5 meV per formula unit) isn't counted as this route's barrier. In PBEsol the band by the layered hexagonal structure settled on another way than in r²SCAN+rVV10, so its top (636.9 meV per formula unit) isn't counted as this route's barrier. In LDA the band by the layered hexagonal structure settled on another way than in r²SCAN+rVV10, so its top (655.7 meV per formula unit) isn't counted as this route's barrier.", "r²SCAN+rVV10": 688.1, "HSE06": 686.3}, {"member": "n = 8 (Al32Ca8Si8N48)", "note": "Its own record lists a doubt. In r²SCAN the band by the layered hexagonal structure doubles back, so its top (599.5 meV per formula unit) isn't counted as this route's barrier.", "r²SCAN+rVV10": 610.0, "PBEsol": 574.9, "LDA": 593.9, "HSE06": 606.5}], "agreement": {"margin": 2.0, "all methods": {"on_each_member's_sign": {"agree": 3, "disagree": 0}, "on_each_pair's_order": {"agree": 3, "disagree": 0}}, "HSE06 against r²SCAN+rVV10": {"on_each_member's_sign": {"agree": 3, "disagree": 0}, "on_each_pair's_order": {"agree": 3, "disagree": 0}, "mean_difference": -4.17, "mean_absolute_difference_as_percent_of_the_mean_size": 0.6, "mean_absolute_difference_in_changes_between_members_as_percent_of_their_mean_size": 5.5}, "PBEsol against r²SCAN+rVV10": {"on_each_member's_sign": {"agree": 2, "disagree": 0}, "on_each_pair's_order": {"agree": 1, "disagree": 0}, "mean_difference": -39.4, "mean_absolute_difference_as_percent_of_the_mean_size": 6.0, "mean_absolute_difference_in_changes_between_members_as_percent_of_their_mean_size": 8.8}, "LDA against r²SCAN+rVV10": {"on_each_member's_sign": {"agree": 2, "disagree": 0}, "on_each_pair's_order": {"agree": 1, "disagree": 0}, "mean_difference": -19.4, "mean_absolute_difference_as_percent_of_the_mean_size": 2.9, "mean_absolute_difference_in_changes_between_members_as_percent_of_their_mean_size": 6.7}}}, {"quantity": "the barrier on the lowest free path found, in meV per formula unit", "methods_and_checks": ["DFT, from structures that the learned potential PET-MAD proposed. Each semilocal functional has its own relaxations, and any other method is a single point on those of r²SCAN+rVV10. A film is a bulk cell, strained from its own composition's stress-free wurtzite phase. A barrier is its top over the starting state, so it leaves out the larger climb from any lower structure on the way. On a free path the rows of atoms needn't reverse in step, so its barrier depends on the cell's size. The main method is r²SCAN+rVV10. The other methods have only the saddle that is highest in the main one. Barriers have no measured values. The nearest checks against measurements follow, for r²SCAN+rVV10. The steepest slope of a uniform reversal's energy against its polarisation, in stress-free cells, against alloy films' coercive fields: 4.0 times as large on 9 values (mark 50%). This missed our marks. In clamped AlScN it's 6 times. Films switch by nuclei and moving walls. That slope's relative changes, against those of coercive fields: the changes are 39% off; 12 of 14 go the right way. This met our marks."], "members": [{"member": "n = 0 (Al48N48)", "r²SCAN+rVV10": 110.5, "r²SCAN": 105.8, "PBEsol": 108.6, "LDA": 113.0, "HSE06": 106.9}, {"member": "n = 4 (Al40Ca4Si4N48)", "r²SCAN+rVV10": 88.9, "r²SCAN": 84.0, "PBEsol": 87.0, "LDA": 91.5, "HSE06": 84.4}, {"member": "n = 8 (Al32Ca8Si8N48)", "r²SCAN+rVV10": 70.8, "r²SCAN": 68.3, "PBEsol": 68.0, "LDA": 69.5, "HSE06": 67.8}], "agreement": {"margin": 2.0, "all methods": {"on_each_member's_sign": {"agree": 3, "disagree": 0}, "on_each_pair's_order": {"agree": 3, "disagree": 0}}, "r²SCAN against r²SCAN+rVV10": {"on_each_member's_sign": {"agree": 3, "disagree": 0}, "on_each_pair's_order": {"agree": 3, "disagree": 0}, "mean_difference": -4.03, "mean_absolute_difference_as_percent_of_the_mean_size": 4.5, "mean_absolute_difference_in_changes_between_members_as_percent_of_their_mean_size": 6.0}, "PBEsol against r²SCAN+rVV10": {"on_each_member's_sign": {"agree": 3, "disagree": 0}, "on_each_pair's_order": {"agree": 3, "disagree": 0}, "mean_difference": -2.2, "mean_absolute_difference_as_percent_of_the_mean_size": 2.4, "mean_absolute_difference_in_changes_between_members_as_percent_of_their_mean_size": 2.3}, "LDA against r²SCAN+rVV10": {"on_each_member's_sign": {"agree": 3, "disagree": 0}, "on_each_pair's_order": {"agree": 3, "disagree": 0}, "mean_difference": 1.27, "mean_absolute_difference_as_percent_of_the_mean_size": 2.4, "mean_absolute_difference_in_changes_between_members_as_percent_of_their_mean_size": 9.8}, "HSE06 against r²SCAN+rVV10": {"on_each_member's_sign": {"agree": 3, "disagree": 0}, "on_each_pair's_order": {"agree": 3, "disagree": 0}, "mean_difference": -3.7, "mean_absolute_difference_as_percent_of_the_mean_size": 4.1, "mean_absolute_difference_in_changes_between_members_as_percent_of_their_mean_size": 3.8}}}, {"quantity": "the polarisation that reverses by the layered hexagonal structure, in μC/cm²", "methods_and_checks": ["DFT, from structures that the learned potential PET-MAD proposed. Each semilocal functional has its own relaxations, and any other method is a single point on those of r²SCAN+rVV10. A film is a bulk cell, strained from its own composition's stress-free wurtzite phase. The nearest checks against measurements follow, for r²SCAN+rVV10. The polarisation, against the remanent one of AlScN, AlBN, AlYN, AlGdN, GaScN and ZnMgO films: 7% off on 15 values (mark 10%); the changes are 37% off; 6 of 6 go the right way. This met our marks."], "members": [{"member": "n = 0 (Al48N48)", "r²SCAN+rVV10": 149.8, "r²SCAN": 149.4, "PBEsol": 149.0, "LDA": 151.7}, {"member": "n = 4 (Al40Ca4Si4N48)", "r²SCAN+rVV10": 147.2, "r²SCAN": 146.7, "PBEsol": 146.4, "LDA": 149.0}, {"member": "n = 8 (Al32Ca8Si8N48)", "r²SCAN+rVV10": 141.6, "r²SCAN": 140.8, "PBEsol": 141.1, "LDA": 143.6}], "agreement": {"margin": 0.3, "all methods": {"on_each_member's_sign": {"agree": 3, "disagree": 0}, "on_each_pair's_order": {"agree": 3, "disagree": 0}}, "r²SCAN against r²SCAN+rVV10": {"on_each_member's_sign": {"agree": 3, "disagree": 0}, "on_each_pair's_order": {"agree": 3, "disagree": 0}, "mean_difference": -0.567, "mean_absolute_difference_as_percent_of_the_mean_size": 0.4, "mean_absolute_difference_in_changes_between_members_as_percent_of_their_mean_size": 4.9}, "PBEsol against r²SCAN+rVV10": {"on_each_member's_sign": {"agree": 3, "disagree": 0}, "on_each_pair's_order": {"agree": 3, "disagree": 0}, "mean_difference": -0.7, "mean_absolute_difference_as_percent_of_the_mean_size": 0.5, "mean_absolute_difference_in_changes_between_members_as_percent_of_their_mean_size": 3.7}, "LDA against r²SCAN+rVV10": {"on_each_member's_sign": {"agree": 3, "disagree": 0}, "on_each_pair's_order": {"agree": 3, "disagree": 0}, "mean_difference": 1.9, "mean_absolute_difference_as_percent_of_the_mean_size": 1.3, "mean_absolute_difference_in_changes_between_members_as_percent_of_their_mean_size": 2.4}}}]}